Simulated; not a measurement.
{"material": "TaCr₂ on Si(110)", "family": "metallic compounds on silicon and germanium", "design": {"semiconductor": "Si", "face": "(110)", "contact": "TaCr2"}, "name": "TaCr₂ on Si(110)", "semiconductor": "Si", "semiconductor_face": "(110)", "contact": "TaCr2", "contact_structure": "relaxed from COD 1527318", "contact_space_group": "P6_3/mmc", "spin": "none, so any magnetic order is left out", "terminating_element": null, "segregated_element": null, "method": "Periodic cells of alternating semiconductor and contact, each with two interfaces and its own orientation of the contact, which takes the strain. The learned potential PET-MAD chose each cell's endings and arrangement. Our DFT code then relaxed all but the semiconductor's middle in r²SCAN (PAW, 480 eV). A barrier joins r²SCAN's Fermi level to the bulk's HSE06 band edges through the electrostatic potential in that middle, with spin–orbit coupling in the valence edge. It and the interface energy are means of the cell's two interfaces. The interface energy is against the bulk semiconductor and the strained contact, whose strain energy is the learned potential's, at the chemical potentials given, which are in the middle of any range that is left free, and against the pure element for any added atoms. That with no reservoir has each cell at the potentials that favour it least, of those that the two crystals allow. A relaxation has settled once its forces are under 0.12 eV/Å and the next step promises under 0.03 eV, or once they are under 0.35 eV/Å and two steps have gained under 0.03 eV.", "check_against_measurements": {"summary": "This method failed its comparison with measurements on such contacts. Against published barriers of 12 compound contacts on Si and Ge, half of them sputtered nitrides and most with one reading, it was 0.30 eV off (root mean square). The difference between two contacts was 0.36 eV off, which is worse than the 0.26 eV of predicting none, and had the right sign in only 7 of 18 pairs that differ by 0.2 eV or more. Three of the nitrides, including the worst miss, had an amorphous layer at the interface, which the calculation lacks, but it fails without them too. SiGe and interface energies are unchecked. So these values are this method's, and aren't known to be a real contact's.", "properties": {}}, "notes": ["every interface is clean and at 0 K; the search lets the outer 3 to 4 Å of each crystal mix, which for a reactive metal can take up most or all of the contact, as that may be only 11 Å thick", "the search is short and can miss the lowest arrangement, and the barriers have no image lowering or band bending", "the k-mesh is shifted to leave out the zone's centre, so states at a band's very edge aren't sampled; a negative barrier means that the Fermi level lies in the band, and its size is rough", "VASP supplied the band edges' small steps from the k-mesh to the true extrema, and the spin–orbit shift"], "caution": "Some of these results are doubtful; see the notes after them.", "electron_barrier_eV": 0.42, "hole_barrier_eV": 0.7, "hse06_band_gap_eV": 1.12, "interface_energy_J_per_m2": 0.69, "interface_energy_with_no_reservoir_J_per_m2": 0.74, "values_are": "means over the cells", "cells_without_a_result": 0, "barrier_standard_error_eV": 0.14, "barrier_standard_error_is": "from the 0.14 eV by which such a contact's cells usually scatter", "chemical_potentials_against_the_elements_eV": {"Si": 0.0, "Ta": -0.16, "Cr": -0.08}, "cells": [{"contact_face": "(10-11)", "contact_strains_percent": [2.0, -6.8], "area_angstrom2": 83.7, "formula": "Cr49Si112Ta28", "electron_barrier_eV": 0.42, "hole_barrier_eV": 0.7, "interface_energy_J_per_m2": 0.69, "k_mesh": [4, 4, 1], "largest_force_eV_per_angstrom": 0.069, "relaxation_settled": true, "thickest_mixed_layer_angstrom": 1.8, "contact_atoms": 77, "contact_atoms_over_3.6_angstrom_from_the_semiconductors": 42, "structure_from_the_learned_potential": {"lattice_angstrom": [[7.693, 5.44, 0.0], [-7.693, 5.44, 0.0], [2.339, 1.839, 38.427]], "species": ["Cr", "Cr", "Cr", "Cr", "Cr", "Cr", "Cr", "Cr", "Cr", "Cr", "Ta", "Ta", "Ta", "Ta", "Cr", "Cr", "Cr", "Cr", "Cr", "Ta", "Cr", "Ta", "Si", "Ta", "Si", "Si", "Si", "Si", "Si", "Si", "Ta", "Ta", "Si", "Si", "Si", "Si", "Si", "Si", "Si", "Si", "Si", "Si", "Si", "Si", "Si", "Si", "Si", "Si", "Si", "Si", "Si", "Si", "Si", "Si", "Si", "Si", "Si", "Si", "Si", "Si", "Si", "Si", "Si", "Si", "Si", "Si", "Si", "Si", "Si", "Si", "Si", "Si", "Si", "Si", "Si", "Si", "Si", "Si", "Si", "Si", "Si", "Si", "Si", "Si", "Si", "Si", "Si", "Si", "Si", "Si", "Si", "Si", "Si", "Si", "Si", "Si", "Si", "Si", "Si", "Si", "Si", "Si", "Si", "Si", "Si", "Si", "Si", "Si", "Si", "Si", "Si", "Si", "Si", "Si", "Si", "Si", "Si", "Si", "Si", "Si", "Si", "Si", "Si", "Si", "Si", "Si", "Si", "Si", "Si", "Ta", "Si", "Cr", "Si", "Si", "Si", "Si", "Si", "Si", "Ta", "Ta", "Si", "Cr", "Cr", "Cr", "Cr", "Cr", "Cr", "Cr", "Cr", "Cr", "Cr", "Ta", "Ta", "Cr", "Cr", "Ta", "Ta", "Cr", "Cr", "Cr", "Cr", "Ta", "Ta", "Ta", "Ta", "Cr", "Cr", "Cr", "Cr", "Cr", "Cr", "Cr", "Cr", "Cr", "Cr", "Ta", "Ta", "Ta", "Ta", "Cr", "Cr", "Cr", "Cr", "Cr", "Cr", "Ta", "Ta", "Ta", "Ta"], "cartesian_positions_angstrom": [[6.36, 4.92, -15.81], [0.57, 9.006, -15.799], [4.394, 6.31, -15.767], [2.529, 7.647, -15.718], [-4.806, 4.465, -15.49], [-0.964, 1.782, -15.473], [-4.455, 6.753, -15.288], [1.332, 2.69, -15.237], [-2.464, 5.353, -15.171], [-0.594, 4.052, -15.081], [3.88, 3.841, -14.589], [0.054, 6.591, -14.503], [-6.884, 5.675, -14.096], [-3.004, 2.968, -13.945], [-1.048, 9.031, -13.908], [2.84, 6.254, -13.763], [-2.521, 7.18, -13.598], [1.313, 4.394, -13.351], [-4.048, 5.415, -13.314], [5.594, 5.857, -13.302], [-0.214, 2.51, -13.19], [1.767, 8.655, -13.152], [2.346, 2.149, -13.118], [-1.427, 5.032, -12.36], [3.433, 4.644, -12.032], [-0.746, 7.626, -12.019], [1.284, 6.351, -11.953], [-0.227, 10.038, -11.851], [-3.839, 3.756, -11.563], [-1.844, 2.427, -11.502], [-5.632, 5.634, -11.382], [-3.456, 7.646, -11.352], [0.535, 3.593, -11.162], [1.743, 2.119, -9.777], [-3.59, 5.34, -9.812], [3.853, 5.278, -9.705], [-1.71, 6.876, -9.655], [1.893, 6.546, -9.625], [0.066, 0.115, -9.629], [-0.046, 5.253, -9.526], [5.725, 6.712, -9.518], [1.95, 8.146, -7.826], [-3.819, 4.106, -7.763], [0.059, 9.54, -7.754], [3.87, 4.06, -7.689], [-1.874, 8.18, -7.678], [-1.973, 2.673, -7.629], [1.905, 2.801, -7.582], [-0.08, 4.042, -7.55], [1.939, 6.829, -5.82], [-1.923, 6.812, -5.763], [-1.928, 1.326, -5.732], [1.93, 1.336, -5.758], [-3.84, 5.429, -5.799], [0.011, -0.018, -5.786], [-0.006, 5.484, -5.727], [3.846, 5.439, -5.771], [-3.846, 4.08, -3.846], [0.0, 9.519, -3.846], [0.0, 4.08, -3.846], [3.846, 4.08, -3.846], [-1.923, 8.159, -3.846], [1.923, 2.72, -3.846], [1.923, 8.159, -3.846], [-1.923, 2.72, -3.846], [-1.923, 6.8, -1.923], [1.923, 1.36, -1.923], [1.923, 6.8, -1.923], [-1.923, 1.36, -1.923], [-7.693, 5.44, -1.923], [3.846, 5.44, -1.923], [-3.846, 5.44, -1.923], [0.0, 5.44, -1.923], [0.0, 9.519, 0.0], [3.846, 4.08, 0.0], [-3.846, 4.08, 0.0], [0.0, 4.08, 0.0], [1.923, 2.72, 0.0], [-1.923, 2.72, 0.0], [-1.923, 8.159, 0.0], [1.923, 8.159, 0.0], [1.923, 1.36, 1.923], [-1.923, 1.36, 1.923], [-1.923, 6.8, 1.923], [1.923, 6.8, 1.923], [3.846, 5.44, 1.923], [0.0, 5.44, 1.923], [-7.693, 5.44, 1.923], [-3.846, 5.44, 1.923], [3.846, 4.08, 3.846], [0.0, 4.08, 3.846], [0.0, 9.519, 3.846], [-3.846, 4.08, 3.846], [-1.923, 2.72, 3.846], [1.923, 8.159, 3.846], [1.923, 2.72, 3.846], [-1.923, 8.159, 3.846], [-1.922, 1.358, 5.766], [1.922, 6.793, 5.771], [1.913, 1.366, 5.782], [-1.927, 6.79, 5.761], [-0.006, 5.435, 5.785], [-3.855, 5.439, 5.766], [3.843, 5.439, 5.767], [-0.0, 0.002, 5.765], [-1.923, 8.166, 7.664], [0.007, 9.506, 7.672], [3.837, 4.065, 7.68], [-3.841, 4.074, 7.686], [1.923, 8.155, 7.695], [1.897, 2.74, 7.711], [-1.927, 2.695, 7.705], [-0.024, 4.091, 7.734], [-3.845, 5.506, 9.554], [5.754, 6.685, 9.575], [1.896, 1.34, 9.61], [1.935, 6.777, 9.621], [0.01, 10.814, 9.62], [3.811, 5.369, 9.623], [-1.934, 6.88, 9.626], [-0.029, 5.474, 9.683], [-1.922, 2.734, 11.358], [-3.775, 4.125, 11.407], [2.079, 8.152, 11.549], [0.123, 9.512, 11.586], [-1.904, 8.215, 11.594], [-0.008, 4.035, 11.609], [3.797, 4.112, 11.632], [2.096, 2.433, 11.665], [0.473, 6.442, 12.645], [3.121, 5.937, 13.051], [1.69, 4.006, 13.307], [-6.782, 5.328, 13.441], [-2.437, 2.069, 13.493], [-2.135, 6.783, 13.486], [-3.632, 4.928, 13.594], [0.244, 2.198, 13.896], [1.955, 8.015, 14.296], [-4.847, 7.206, 14.314], [-0.929, 4.503, 14.357], [5.924, 5.332, 14.391], [3.549, 4.316, 14.967], [1.6, 5.69, 15.007], [-0.315, 7.069, 15.039], [-2.294, 8.476, 15.119], [3.857, 6.592, 15.268], [0.016, 9.29, 15.294], [-5.292, 4.728, 15.408], [-3.478, 3.395, 15.45], [-1.428, 2.074, 15.684], [0.384, 0.664, 15.704], [-2.765, 5.952, 16.127], [1.122, 3.265, 16.172], [3.846, 2.884, 16.87], [-0.003, 5.593, 16.885], [1.802, 7.774, 16.878], [5.635, 5.084, 16.942], [-5.389, 6.468, 17.144], [-1.559, 3.775, 17.176], [4.581, 7.421, 17.581], [0.749, 10.118, 17.574], [2.777, 5.257, 17.63], [-1.074, 7.956, 17.629], [-4.164, 4.322, 18.187], [-0.303, 1.627, 18.262], [-1.625, 5.528, 18.789], [2.237, 2.824, 18.788], [-3.5, 6.872, 18.784], [0.354, 4.172, 18.824], [4.539, 3.716, 19.134], [0.703, 6.441, 19.143], [1.06, 8.713, 19.441], [4.894, 6.01, 19.478], [-0.825, 10.06, 19.47], [3.026, 7.357, 19.475], [-5.95, 5.823, 19.985], [-2.114, 3.121, 20.024], [-1.365, 7.624, 20.607], [2.468, 4.937, 20.638], [-3.173, 5.473, 20.686], [0.675, 2.767, 20.697], [-0.887, 0.954, 21.063], [-4.724, 3.662, 21.072], [5.247, 4.569, 21.366], [1.42, 7.284, 21.427], [-4.255, 7.822, 21.397], [-0.396, 5.112, 21.478], [0.352, 9.641, 22.076], [4.183, 6.946, 22.148]]}, "structure_relaxed_in_r2scan": {"lattice_angstrom": [[7.693, 5.44, 0.0], [-7.693, 5.44, 0.0], [2.38, 1.883, 38.485]], "species": ["Cr", "Cr", "Cr", "Cr", "Cr", "Cr", "Cr", "Cr", "Cr", "Cr", "Ta", "Ta", "Ta", "Ta", "Cr", "Cr", "Cr", "Cr", "Cr", "Ta", "Cr", "Ta", "Si", "Ta", "Si", "Si", "Si", "Si", "Si", "Si", "Ta", "Ta", "Si", "Si", "Si", "Si", "Si", "Si", "Si", "Si", "Si", "Si", "Si", "Si", "Si", "Si", "Si", "Si", "Si", "Si", "Si", "Si", "Si", "Si", "Si", "Si", "Si", "Si", "Si", "Si", "Si", "Si", "Si", "Si", "Si", "Si", "Si", "Si", "Si", "Si", "Si", "Si", "Si", "Si", "Si", "Si", "Si", "Si", "Si", "Si", "Si", "Si", "Si", "Si", "Si", "Si", "Si", "Si", "Si", "Si", "Si", "Si", "Si", "Si", "Si", "Si", "Si", "Si", "Si", "Si", "Si", "Si", "Si", "Si", "Si", "Si", "Si", "Si", "Si", "Si", "Si", "Si", "Si", "Si", "Si", "Si", "Si", "Si", "Si", "Si", "Si", "Si", "Si", "Si", "Si", "Si", "Si", "Si", "Si", "Ta", "Si", "Cr", "Si", "Si", "Si", "Si", "Si", "Si", "Ta", "Ta", "Si", "Cr", "Cr", "Cr", "Cr", "Cr", "Cr", "Cr", "Cr", "Cr", "Cr", "Ta", "Ta", "Cr", "Cr", "Ta", "Ta", "Cr", "Cr", "Cr", "Cr", "Ta", "Ta", "Ta", "Ta", "Cr", "Cr", "Cr", "Cr", "Cr", "Cr", "Cr", "Cr", "Cr", "Cr", "Ta", "Ta", "Ta", "Ta", "Cr", "Cr", "Cr", "Cr", "Cr", "Cr", "Ta", "Ta", "Ta", "Ta"], "cartesian_positions_angstrom": [[6.343, 4.914, -15.825], [0.544, 8.978, -15.853], [4.372, 6.287, -15.785], [2.517, 7.62, -15.743], [-4.833, 4.439, -15.532], [-0.984, 1.782, -15.489], [-4.472, 6.736, -15.314], [1.319, 2.687, -15.238], [-2.489, 5.351, -15.204], [-0.604, 4.034, -15.13], [3.833, 3.815, -14.581], [0.046, 6.572, -14.53], [-6.887, 5.669, -14.14], [-2.999, 2.967, -13.978], [-1.053, 9.029, -13.974], [2.856, 6.246, -13.767], [-2.514, 7.137, -13.602], [1.28, 4.39, -13.334], [-4.041, 5.425, -13.354], [5.566, 5.838, -13.35], [-0.172, 2.494, -13.17], [1.772, 8.658, -13.229], [2.337, 2.134, -13.112], [-1.412, 5.045, -12.411], [3.424, 4.613, -12.01], [-0.745, 7.67, -11.993], [1.246, 6.377, -11.956], [-0.25, 10.062, -11.87], [-3.844, 3.74, -11.575], [-1.862, 2.417, -11.532], [-5.6, 5.63, -11.413], [-3.443, 7.639, -11.359], [0.541, 3.633, -11.136], [1.739, 2.108, -9.793], [-3.579, 5.325, -9.818], [3.858, 5.29, -9.693], [-1.713, 6.856, -9.615], [1.902, 6.574, -9.634], [0.079, 0.14, -9.622], [-0.025, 5.255, -9.473], [5.737, 6.732, -9.52], [1.943, 8.16, -7.834], [-3.823, 4.118, -7.766], [0.057, 9.558, -7.749], [3.862, 4.055, -7.692], [-1.875, 8.189, -7.664], [-1.977, 2.674, -7.618], [1.906, 2.772, -7.588], [-0.073, 4.022, -7.52], [1.943, 6.835, -5.828], [-1.919, 6.814, -5.758], [-1.932, 1.322, -5.726], [1.932, 1.33, -5.751], [-3.835, 5.431, -5.794], [0.012, -0.014, -5.779], [0.003, 5.487, -5.721], [3.844, 5.435, -5.775], [-3.846, 4.08, -3.846], [0.0, 9.519, -3.846], [0.0, 4.08, -3.846], [3.846, 4.08, -3.846], [-1.923, 8.159, -3.846], [1.923, 2.72, -3.846], [1.923, 8.159, -3.846], [-1.923, 2.72, -3.846], [-1.923, 6.8, -1.923], [1.923, 1.36, -1.923], [1.923, 6.8, -1.923], [-1.923, 1.36, -1.923], [-7.693, 5.44, -1.923], [3.846, 5.44, -1.923], [-3.846, 5.44, -1.923], [0.0, 5.44, -1.923], [0.0, 9.519, 0.0], [3.846, 4.08, 0.0], [-3.846, 4.08, 0.0], [0.0, 4.08, 0.0], [1.923, 2.72, 0.0], [-1.923, 2.72, 0.0], [-1.923, 8.159, 0.0], [1.923, 8.159, 0.0], [1.923, 1.36, 1.923], [-1.923, 1.36, 1.923], [-1.923, 6.8, 1.923], [1.923, 6.8, 1.923], [3.846, 5.44, 1.923], [0.0, 5.44, 1.923], [-7.693, 5.44, 1.923], [-3.846, 5.44, 1.923], [3.846, 4.08, 3.846], [0.0, 4.08, 3.846], [0.0, 9.519, 3.846], [-3.846, 4.08, 3.846], [-1.923, 2.72, 3.846], [1.923, 8.159, 3.846], [1.923, 2.72, 3.846], [-1.923, 8.159, 3.846], [-1.922, 1.356, 5.766], [1.925, 6.785, 5.748], [1.922, 1.364, 5.789], [-1.917, 6.79, 5.755], [-0.001, 5.427, 5.786], [-3.841, 5.438, 5.768], [3.846, 5.433, 5.768], [0.004, 0.004, 5.767], [-1.915, 8.16, 7.656], [0.015, 9.5, 7.671], [3.846, 4.053, 7.675], [-3.823, 4.071, 7.687], [1.941, 8.161, 7.644], [1.901, 2.729, 7.728], [-1.908, 2.682, 7.712], [-0.015, 4.09, 7.74], [-3.848, 5.509, 9.558], [5.784, 6.674, 9.593], [1.895, 1.353, 9.652], [1.959, 6.76, 9.522], [0.036, 10.773, 9.644], [3.833, 5.35, 9.623], [-1.921, 6.88, 9.614], [-0.012, 5.477, 9.68], [-1.897, 2.761, 11.359], [-3.781, 4.112, 11.407], [2.154, 8.031, 11.473], [0.17, 9.44, 11.63], [-1.905, 8.197, 11.586], [-0.01, 4.129, 11.666], [3.796, 4.131, 11.665], [2.123, 2.383, 11.753], [0.368, 6.57, 12.7], [3.056, 6.0, 13.01], [1.698, 4.022, 13.32], [-6.746, 5.359, 13.432], [-2.431, 1.979, 13.466], [-2.188, 6.77, 13.497], [-3.628, 4.908, 13.602], [0.231, 2.201, 13.859], [1.926, 8.03, 14.342], [-4.83, 7.191, 14.336], [-0.976, 4.485, 14.367], [5.9, 5.299, 14.376], [3.524, 4.317, 15.01], [1.588, 5.696, 15.0], [-0.359, 7.076, 15.122], [-2.342, 8.454, 15.163], [3.838, 6.58, 15.271], [0.003, 9.317, 15.252], [-5.273, 4.758, 15.437], [-3.469, 3.4, 15.468], [-1.427, 2.105, 15.659], [0.384, 0.673, 15.702], [-2.763, 5.939, 16.199], [1.106, 3.263, 16.158], [3.835, 2.886, 16.877], [-0.005, 5.601, 16.912], [1.783, 7.813, 16.904], [5.625, 5.106, 16.94], [-5.417, 6.458, 17.171], [-1.567, 3.759, 17.198], [4.568, 7.433, 17.575], [0.728, 10.14, 17.577], [2.76, 5.284, 17.656], [-1.078, 7.989, 17.645], [-4.164, 4.328, 18.235], [-0.309, 1.642, 18.279], [-1.627, 5.528, 18.828], [2.23, 2.83, 18.791], [-3.506, 6.9, 18.806], [0.35, 4.193, 18.845], [4.536, 3.744, 19.143], [0.703, 6.466, 19.166], [1.054, 8.729, 19.46], [4.886, 6.018, 19.482], [-0.829, 10.087, 19.494], [3.025, 7.376, 19.5], [-5.948, 5.846, 20.018], [-2.1, 3.124, 20.064], [-1.372, 7.645, 20.612], [2.467, 4.954, 20.649], [-3.175, 5.496, 20.703], [0.682, 2.787, 20.718], [-0.883, 0.971, 21.089], [-4.718, 3.674, 21.096], [5.257, 4.598, 21.389], [1.419, 7.308, 21.457], [-4.247, 7.858, 21.414], [-0.39, 5.143, 21.505], [0.357, 9.679, 22.097], [4.196, 6.971, 22.177]]}}], "notes_on_the_results": {"notes": ["in its cell the two crystals have mixed, so the interface isn't abrupt: the barrier there is that of the mixed layer found, and not of the contact's own crystal and face, and the interface energy includes the heat of that reaction, as far as this thin cell and short search let it go", "the search could add or remove atoms at the chemical potentials given, as if from a reservoir, and the interface energy includes what that gained; had the two crystals been their only source, with pure elements left over, the same cells would give 0.74 J/m², or less if those elements reacted in turn"]}, "run_times": ["structure search with the learned potential PET-MAD, 2 runs (186 to 189 atoms): 1,124 to 2,445 s each on 16 vCPUs (AMD EPYC).", "r²SCAN relaxation in our DFT code (189 atoms): 281 s on 16 vCPUs (AMD EPYC).", "r²SCAN single point in our DFT code (189 atoms): 2,905 s on 16 vCPUs (AMD EPYC)."]}